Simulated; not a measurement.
{"formula": "MgRuIrO6", "space_group": "P-31c", "property": "relaxed structure and formation energy", "method": {"name": "r²SCAN", "program": "Our DFT code, and our DFT code for spin–orbit coupling, in r²SCAN's locally collinear form", "known_error": "On oxides and halides in our tests, it missed measured formation enthalpies by 0.07 eV per atom and volumes by 1% on average. Its competing phases and elements may have used any of our builds. Put on one zero, their energies agreed within 0.13 meV per atom in nine of ten, but about one magnetic run in fifty ended in another state."}, "notes": ["A learned potential took the relaxation's first steps, and DFT finished it. No distortion of lower symmetry was looked for, except any that an order of spins or orbitals brings, so the crystal may be unstable against one.", "The values with spin–orbit coupling rest on a further run, with no atom moved and the spins started along c. All the others leave it out. In our tests on six compounds, our DFT code and VASP differed by 0.01 eV per atom on average in the coupling's effect on the formation energy.", "The hull is built from a list of measured and predicted phases of these elements, in the same method. Most of those were relaxed by a learned potential and then loosely by DFT, which in a few left the potential's cell as it was.", "In our tests the cohesive energies of 22 transition metals missed by 0.4 eV per atom on average, and a compound carries its elements' errors in proportion.", "The states at the Fermi level are averaged over about 0.1 eV.", "The formation energy is relative to hcp Mg, hcp Ru, fcc Ir and O₂ molecules.", "Our list of phases has no other structure of this formula, so none was compared.", "Without a U, r²SCAN can turn an insulating oxide or halide with moments into a metal.", "The magnetic orders were compared without spin–orbit coupling, which is strong on Ru and Ir, and can change which is lowest.", "r²SCAN can give a metal moments that are too large, or that the real one lacks, and can choose the wrong order."], "values": {"formation_energy_eV_per_atom": -1.35, "energy_above_hull_meV_per_atom": 89, "cohesive_energy_eV_per_atom": 4.92, "band_gap_eV": 0.0, "states_at_fermi_level_per_eV_per_atom": 0.41, "unenhanced_sommerfeld_coefficient_mJ_per_K2_per_mol_of_atoms": 0.96, "density_g_per_cm3": 7.53, "volume_Å3_per_atom": 10.14, "magnetic_order": "ferrimagnetic", "kind_of_order_is_decided_in_this_method": true, "net_moment_μB_per_formula_unit": 0.99, "formation_energy_with_spin_orbit_eV_per_atom": -1.365, "band_gap_with_spin_orbit_eV": 0.0, "states_at_fermi_level_with_spin_orbit_per_eV_per_atom": 0.38, "dimensions_of_bonding": 3, "is_polar": false, "nearest_neighbours_Å": {"Ir–O": 1.95, "Ru–O": 1.95, "Mg–O": 2.01}, "neighbours": {"Mg": "6 O at 2.01 Å [MgO₆ octahedron, angles 85 to 94°]", "Ru": "6 O at 1.95 Å [RuO₆ octahedron, angles 86 to 94°]", "Ir": "6 O at 1.95 Å [IrO₆ octahedron, angles 86 to 93°]", "O": "1 Ir at 1.95 Å, 1 Ru at 1.95 Å and 1 Mg at 2.01 Å"}, "shortest_distances_of_other_pairs_Å": {"Mg–Ir": 2.88, "Mg–Ru": 3.57, "Ru–Ir": 3.57}, "lowest_mixture_of_other_formulas": [{"formula": "MgIr2O6", "space_group": "P4_2/mnm", "share_of_atoms": 0.5, "formation_energy_eV_per_atom": -1.348, "structure_is_by_analogy": true}, {"formula": "MgRu2O6", "space_group": "P4_2/mnm", "share_of_atoms": 0.5, "formation_energy_eV_per_atom": -1.529, "structure_is_from": "OQMD"}], "energy_above_that_mixture_meV_per_atom": 89}, "structure": {"cell": {"a": 4.981, "c": 8.495}, "sites": [["Mg", "2c", "1/3", "2/3", 0.25], ["Ru", "2b", 0, 0, 0], ["Ir", "2d", "2/3", "1/3", 0.25], ["O", "12i", 0.0098, 0.3357, 0.6234]], "relaxed_in": "r²SCAN", "before_relaxation": {"source": "a calculated one from the Alexandria database", "space_group": "P-31c", "cell": {"a": 5.042, "c": 8.581}, "sites": [["Mg", "2c", "1/3", "2/3", 0.25], ["Ru", "2b", 0, 0, 0], ["Ir", "2d", "2/3", "1/3", 0.25], ["O", "12i", 0.0088, 0.3334, 0.6238]]}}, "notes_on_the_results": {"notes": ["Through its 6 O, Mg shares edges with 3 Ir, and corners with 6 Ru. Through its 6 O, Ru shares corners with 6 Mg and 6 Ir. Through its 6 O, Ir shares edges with 3 Mg, and corners with 6 Ru.", "With spin–orbit coupling, Ir's spin density can point many ways within each atom, and r²SCAN has no unique form for that. The run with it takes the locally collinear form, which follows the spin's direction at each point. The gap and Ir's spin can depend strongly on that choice, and on the code. The projected form, which is our DFT code's default and takes only the spin along one axis, tends to give narrower gaps, and the multicollinear form wider ones. None is known to be the most accurate. We haven't tested this form's energies or densities of states against another code."]}, "run_times": {"relaxation_and_ground_state": ["The learned potential PET-MAD, first guess at the structure, which DFT may not use (18 atoms): 14 s on 4 vCPUs (AMD EPYC).", "Our DFT code, r²SCAN single point (18 atoms, 75 k-points, spin-polarised): 91 s on 4 vCPUs (AMD EPYC).", "Our DFT code, r²SCAN relaxation, 3 runs (spin-polarised): from 16 s (18 atoms, 320 k-points, 5 steps) to 45 s (36 atoms, 108 k-points, 5 steps) on 16 vCPUs (AMD EPYC), summing to 89 s.", "Our DFT code, r²SCAN single point, 5 runs (18 atoms, light settings): from 11 s (196 k-points) to 30 s (196 k-points, spin-polarised) on 4 vCPUs (AMD EPYC), summing to 89 s.", "Our DFT code, r²SCAN single point, 9 runs (spin-polarised): from 8 s (18 atoms, 196 k-points, light settings) to 64 s (36 atoms, 300 k-points) on 16 vCPUs (AMD EPYC), summing to 3.7 min.", "Our DFT code, r²SCAN single point with band energies (18 atoms, 600 k-points, bands at 151 k-points, spin-polarised): 27 s on 16 vCPUs (AMD EPYC).", "Our DFT code, r²SCAN single point (18 atoms, 144 k-points, with the density of states on a finer mesh, spin-polarised): 5.0 min on 4 vCPUs (Intel Xeon).", "Our DFT code, r²SCAN+SOC single point (18 atoms, 144 k-points, with the density of states on a finer mesh): 18 min on 4 vCPUs (Intel Xeon).", "Together these used 3.3 vCPU-hours."]}}